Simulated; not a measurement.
{"formula": "Ti5TaAl2", "space_group": "Pbam", "property": "electric field gradients and quadrupole couplings", "method": {"name": "r²SCAN", "program": "dft", "known_error": "In our tests on 74 crystals, none a known magnet or with a U, 83 quadrupole couplings lay typically 10% from the measured ones, but small ones can be far off, and in four salts with nearly degenerate d orbitals Fe's Mössbauer splittings were mostly 1.6 to 3 times too large."}, "notes": ["The gradients are for atoms at rest. Vzz is the tensor's principal value of largest size. A coupling is the size of eQVzz/h, for the isotope's tabulated quadrupole moment Q (Stone, IAEA, INDC(NDS)-0833, 2021). A site's number counts its element's sites in the structure's order.", "Spin–orbit coupling is left out, which can move the gradients at and beside Ta. In our tests it moved some heavy elements' by next to nothing, and Bi's in Bi₂Se₃ by over half.", "The gradients are those of the magnetic state, whose order, uneven filling of the orbitals or slight distortion can give a site a gradient or an asymmetry that the structure's symmetry forbids. Where it makes a site's atoms differ, the largest is given. An NQR line leaves out the hyperfine field of that order, which would split it."], "caution": "Some of these results are doubtful; see the notes after them.", "structure": {"cell": {"a": 5.733, "b": 11.464, "c": 4.052}, "sites": [["Ti", "2a", 0, 0, 0], ["Ti", "4g", 0.0071, 0.2494, 0], ["Ti", "4h", 0.2438, 0.6249, 0.5], ["Ta", "2c", 0, 0.5, 0], ["Al", "4h", 0.2446, 0.8748, 0.5]], "relaxed_in": "r²SCAN", "starting_structure": "a calculated one from the Alexandria database"}, "values": {"sites": {"Ti1": {"Vzz_1e21_V_per_m2": -3.4, "asymmetry": 0.15, "isotope": "49Ti", "quadrupole_coupling_size_MHz": 20.3, "highest_NQR_line_MHz": 4.34}, "Ti2": {"Vzz_1e21_V_per_m2": -2.67, "asymmetry": 0.01, "isotope": "49Ti", "quadrupole_coupling_size_MHz": 16.0, "highest_NQR_line_MHz": 3.42}, "Ti3": {"Vzz_1e21_V_per_m2": -2.74, "asymmetry": 0.28, "isotope": "49Ti", "quadrupole_coupling_size_MHz": 16.4, "highest_NQR_line_MHz": 3.48}, "Ta": {"Vzz_1e21_V_per_m2": -8.71, "asymmetry": 0.37, "isotope": "181Ta", "quadrupole_coupling_size_MHz": 668, "highest_NQR_line_MHz": 141}, "Al": {"Vzz_1e21_V_per_m2": 0.1, "asymmetry": 0.82, "Vzz_axis": "at 45° to its shortest bond (to Ti)", "isotope": "27Al", "quadrupole_coupling_size_MHz": 0.353, "highest_NQR_line_MHz": 0.096}}}, "ground_state": {"method": "r²SCAN", "program": "dft", "energy_above_hull_meV_per_atom": 39, "magnetic_order": "antiferromagnetic", "kind_of_order_is_decided_in_this_method": false}, "notes_on_the_results": {"notes": ["At Al, a coarser mesh of k-points changes the gradient by 5%.", "By Löwdin's projections, Al's p orbital along the axis of Vzz holds 0.92 electrons, and the two across it 0.91 each on average. These counts move charge from anions to cations, so they compare only between sites with like neighbours, and to about 0.03 electron. In our tests an imbalance of under 0.2 electron followed the gradient poorly.", "At Ti1, Ti2, Ti3 and Ta, a coarser mesh of k-points may change the gradient by up to a quarter, or by 0.04 × 10²¹ V/m² where it is small.", "Where the asymmetry is near 1, Vzz's sign and axis say little.", "The remaining notes are on the crystal's structure and ground state.", "The magnetic order is undecided, since the lowest states are too close to rank with confidence. Only some starts reach its moments, and DFT often gives such a metal moments that the real one lacks, so this one's may not be real."]}, "run_times": {"this_property": ["r²SCAN single point with electric field gradients, 2 runs (32 atoms, spin-polarised): 83 s (108 k-points) and 99 s (210 k-points) on 16 vCPUs (AMD EPYC).", "r²SCAN single point (32 atoms, 180 k-points, spin-polarised): 2.6 min on 16 vCPUs (AMD EPYC).", "Together these used 90 vCPU-minutes."]}}